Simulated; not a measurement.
{"formula": "Ni3Ti3Te2O16", "space_group": "Cm", "property": "magnetic ground state among collinear orders", "method": {"name": "r²SCAN+U (U = 2.4 eV on Ni and 1.4 eV on Ti)", "program": "dft", "known_error": "On oxides and halides with a U in our tests, it told rightly whether a magnet has a net moment or is an antiferromagnet in 158 of 184, missed measured ordered moments by 0.3 μB on average, and gave an order to 10 of 11 that really have none. Its competing phases and elements may have used one too. Put on one zero, their energies agreed within 0.13 meV per atom in nine of ten, but about one magnetic run in fifty ended in another state."}, "notes": ["The moments are spins alone, and a site's is that within a sphere whose radius is about 0.4 of its atom's shortest bond.", "A label such as Ni1 counts that element's sites, in the structure's order.", "The values with spin–orbit coupling rest on a further run, with no atom moved and the spins started along c. All the others leave it out.", "In our tests on oxides of divalent Mn or Ni, the gap in r²SCAN with a U was mostly too narrow, by up to 1.8 eV."], "caution": "Some of these results are doubtful; see the notes after them.", "values": {"magnetic_order": "ferromagnetic", "kind_of_order_is_decided_in_this_method": false, "net_moment_μB_per_formula_unit": 4.0, "magnetisation_T": 0.17, "site_moments_μB": {"Ni1": 1.67, "Ni2": 1.08, "O2": -0.11, "O5": -0.27, "O8": 0.03, "O9": 0.03, "O11": 0.04, "O12": 0.06}, "with_spin_orbit": {"sizes_of_spin_moments_μB": {"Ni": {"from": 1.08, "to": 1.67}, "O": {"from": 0.0, "to": 0.27}}, "net_spin_moment_μB_per_formula_unit": 4.0}, "without_it_on_the_same_k_points": {"sizes_of_spin_moments_μB": {"Ni": {"from": 1.08, "to": 1.67}, "O": {"from": 0.0, "to": 0.27}}, "net_spin_moment_μB_per_formula_unit": 4.0}, "list_of_orders": [{"order": "parallel spins", "energy_meV_per_magnetic_atom": 0}, {"order": "spins opposed in none of the Ni2–Ni2 pairs at 2.88 Å, half of the Ni1–Ni2 pairs at 4.87 Å, none of the Ni2–Ni2 pairs at 5.16 Å and 1/3 of the Ni1–Ni2 pairs at 6.37 Å", "energy_meV_per_magnetic_atom": 0.4}, {"order": "spins opposed in none of the Ni2–Ni2 pairs at 2.88 Å, half of the Ni1–Ni2 pairs at 4.87 Å, none of the Ni2–Ni2 pairs at 5.16 Å and 2/3 of the Ni1–Ni2 pairs at 6.37 Å", "energy_meV_per_magnetic_atom": 1.2}, {"order": "spins opposed in all of the Ni2–Ni2 pairs at 2.88 Å, half of the Ni1–Ni2 pairs at 4.87 Å, half of the Ni2–Ni2 pairs at 5.16 Å and half of the Ni1–Ni2 pairs at 6.37 Å", "energy_meV_per_magnetic_atom": 7.6}]}, "structure": {"cell": {"a": 10.315, "b": 5.848, "c": 9.12, "beta": 90.9}, "sites": [["Ni", "2a", 0, 0, 0], ["Ni", "4b", 0.0824, 0.2536, 0.5023], ["Ti", "2a", 0.3303, 0, 0.5121], ["Ti", "4b", 0.2579, 0.2512, 0.0043], ["Te", "2a", 0.5099, 0, 0.7782], ["Te", "2a", 0.8461, 0, 0.2832], ["O", "2a", 0.0089, 0, 0.3867], ["O", "2a", 0.1632, 0, 0.5951], ["O", "2a", 0.1769, 0, 0.093], ["O", "2a", 0.3546, 0, 0.9005], ["O", "2a", 0.5058, 0, 0.4069], ["O", "2a", 0.6468, 0, 0.6306], ["O", "2a", 0.6979, 0, 0.1421], ["O", "2a", 0.8231, 0, 0.895], ["O", "4b", 0.0891, 0.2639, 0.8904], ["O", "4b", 0.2687, 0.2619, 0.397], ["O", "4b", 0.4066, 0.2767, 0.1432], ["O", "4b", 0.4249, 0.2145, 0.6444]], "relaxed_in": "r²SCAN+U (U = 2.4 eV on Ni and 1.4 eV on Ti)", "starting_structure": "a calculated one from the Alexandria database"}, "ground_state": {"method": "r²SCAN+U", "program": "dft", "energy_above_hull_meV_per_atom": 123}, "notes_on_the_results": {"notes": ["By their coarse meshes of k-points, the list's energies can be several meV off.", "The magnetic order is undecided, since the lowest states are too close to rank with confidence. One of them has opposed spins and no net moment, and the values are for another.", "This is the lowest state found from 15 collinear starts. The list's distances and energies, per Ni, are from rougher runs with fewer k-points, on the structure relaxed from parallel spins. With the full k-points, and relaxed only where that promised a gain, the best other state lies 0.4 meV per Ni higher. In the rougher runs, an opposed order at +3.8 meV per Ni has a gap in r²SCAN+U that is 0.28 eV wider than parallel spins'. The list leaves out further states, from +1.6 up.", "The electrons with a U may settle in several states, and this is the lowest that a search found in this cell."]}}